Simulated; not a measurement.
{"material": "Mg on AlGaAs₂(110)", "family": "semiconductors under one contact", "design": {"semiconductor": "AlGaAs2", "face": "(110)", "contact": "Mg"}, "name": "Mg on AlGaAs₂(110)", "semiconductor": "AlGaAs2", "semiconductor_face": "(110)", "contact": "Mg", "contact_structure": "hcp", "contact_space_group": "P6_3/mmc", "spin": "none, so any magnetic order is left out", "terminating_element": null, "segregated_element": null, "method": "Periodic cells of alternating semiconductor and contact, each with two interfaces and its own orientation of the contact, which takes the strain. The learned potential PET-MAD chose each cell's endings and arrangement. Our DFT code then relaxed all but the semiconductor's middle in r²SCAN (PAW, 480 eV). A barrier joins r²SCAN's Fermi level to the bulk's HSE06 band edges through the electrostatic potential in that middle, with spin–orbit coupling in the valence edge. It and the interface energy are means of the cell's two interfaces. The interface energy is against the bulk semiconductor and the strained contact, whose strain energy is the learned potential's, at the chemical potentials given, which are in the middle of any range that is left free, and against the pure element for any added atoms. That with no reservoir has each cell at the potentials that favour it least, of those that the two crystals allow with the difference between the two mixed elements held as given. A relaxation has settled once its forces are under 0.12 eV/Å and the next step promises under 0.03 eV, or once they are under 0.35 eV/Å and two steps have gained under 0.03 eV.", "check_against_measurements": {"summary": "The calculated electron barriers were compared with 84 published values, for cleanly laid metals and a few silicides on 16 semiconductors, and their difference between two semiconductors under one contact was 0.42 eV off (root mean square), or 0.38 eV without two partly finished cases. Diamond, SiC, GaN and ZnO were then set aside, as their barriers had been 0.6 to 1.2 eV off in separate checks of changing the contact, and on the other eleven it was 0.30 eV off, against 0.58 eV for predicting none, with barriers that were 0.16 eV too low on average, and nearly 0.4 eV on ZnS, ZnTe and CdTe. The difference between two contacts on one III–V crystal was worse than predicting none, and so was that between two nitrides or other such compounds on Si or Ge. On Ge, counting a later comparison, six of the seven contacts that were calculated under 0.35 eV measure 0.49 to 0.60. The ordered alloys, InAs, GaSb, AlSb, AlP, BP, BAs, BeTe, CdSe, the polar faces of CdS, compound contacts on any of these but Si and Ge, hole barriers, interface energies and the effect of changing the face are unchecked.", "properties": {"electron barrier": {"bar": "missed, with an error in a change of 0.42 eV, against a bar of 0.40 and 1.50 for predicting no change, once two partly finished cases are counted", "least_change_taken_as_resolved": "0.45 eV"}}, "failed": {"a barrier's change between two contacts on one III–V crystal": "an error in a change of 0.22 eV, against a bar of 0.40 and 0.17 for predicting no change", "a barrier's change between two nitrides or other such compounds on Si or Ge": "an error in a change of 0.36 eV, against a bar of 0.40 and 0.26 for predicting no change"}}, "notes": ["arsenic's chemical potential is against its layers as r²SCAN relaxed them, which lie much further apart than in grey arsenic", "every interface is clean and at 0 K; the search lets the outer 3 to 4 Å of each crystal mix, which for a reactive metal can take up most or all of the contact, as that may be only 11 Å thick", "the search is short and can miss the lowest arrangement, and the barriers have no image lowering or band bending", "the k-mesh is shifted to leave out the zone's centre, so states at a band's very edge aren't sampled; a negative barrier means that the Fermi level lies in the band, and its size is rough", "VASP supplied the band edges' small steps from the k-mesh to the true extrema, and the spin–orbit shift", "the two mixed elements' chemical potentials differ as the energies of formation of AlAs and GaAs do, or as nearly as the contact allows", "AlGaAs₂ is an ordered crystal, which stands for the alloy with equal parts", "a parent compound's calculated gap is 0.2 to 0.4 eV too narrow, so this crystal's is probably narrower than the real alloy's"], "caution": "Some of these results are doubtful; see the notes after them.", "electron_barrier_eV": 0.75, "hole_barrier_eV": 0.99, "hse06_band_gap_eV": 1.74, "interface_energy_J_per_m2": -0.15, "interface_energy_with_no_reservoir_J_per_m2": 0.12, "values_are": "means over the cells", "cells_without_a_result": 0, "barrier_standard_error_eV": 0.11, "barrier_standard_error_is": "from the difference between a cell's two interfaces", "chemical_potentials_against_the_elements_eV": {"Al": -0.79, "Ga": -0.45, "As": -0.45, "Mg": 0.0}, "cells": [{"contact_face": "(0001)", "contact_strains_percent": [2.8, -5.4], "area_angstrom2": 68.3, "formula": "Al18As43Ga19Mg52", "electron_barrier_eV": 0.89, "hole_barrier_eV": 0.85, "interface_energy_J_per_m2": -0.29, "rough_electron_barriers_at_the_semiconductors_upper_and_lower_faces_from_the_field_in_its_middle_eV": [0.68, 1.11], "depth_of_the_deepest_atom_whose_bonding_differs_from_the_bulks_angstrom": 4.0, "k_mesh": [6, 2, 1], "largest_force_eV_per_angstrom": 0.062, "relaxation_settled": true, "thickest_mixed_layer_angstrom": 4.9, "contact_atoms": 52, "contact_atoms_over_3.6_angstrom_from_the_semiconductors": 25, "structure_from_the_learned_potential": {"lattice_angstrom": [[0.0, 5.667, 0.0], [-12.044, 0.0, 0.0], [-2.309, -1.487, 44.119]], "species": ["Mg", "Mg", "Mg", "Mg", "Mg", "Mg", "Mg", "Mg", "Ga", "Mg", "Mg", "Mg", "Mg", "Mg", "As", "As", "As", "Mg", "Mg", "Mg", "Al", "Al", "Al", "As", "As", "As", "As", "As", "As", "Ga", "Ga", "Ga", "Al", "Al", "Al", "As", "As", "As", "Ga", "As", "Ga", "As", "Ga", "As", "Al", "Al", "Al", "As", "As", "As", "Ga", "As", "Ga", "As", "Ga", "As", "Al", "Al", "Al", "As", "As", "As", "Ga", "As", "Ga", "As", "Ga", "As", "Al", "Al", "Al", "As", "As", "As", "Ga", "As", "Ga", "As", "Ga", "As", "As", "As", "As", "Al", "Al", "Al", "As", "As", "Ga", "Ga", "Ga", "As", "Mg", "Mg", "Mg", "Mg", "As", "As", "Mg", "As", "Mg", "Mg", "Mg", "Mg", "Mg", "Mg", "Mg", "As", "Mg", "Mg", "Mg", "Mg", "Mg", "Mg", "Mg", "Mg", "Mg", "Mg", "Mg", "Mg", "Mg", "Mg", "Mg", "Mg", "Mg", "Mg", "Mg", "Mg", "Mg", "Mg", "Mg", "Mg"], "cartesian_positions_angstrom": [[-5.416, 3.995, -18.812], [-3.711, 1.353, -18.918], [-9.705, 1.481, -18.603], [-11.428, 4.296, -18.647], [-0.678, 1.489, -18.784], [-2.417, 4.178, -18.806], [-8.385, 4.225, -18.453], [-6.663, 1.163, -18.176], [-4.276, 5.368, -16.866], [-1.577, 5.674, -16.32], [-10.176, 5.448, -16.139], [-4.08, 2.679, -16.013], [-8.102, 2.943, -15.717], [0.027, 2.935, -15.779], [-6.044, 1.938, -14.375], [-10.053, 1.786, -14.305], [-2.036, 1.881, -14.378], [-4.111, 5.82, -14.144], [-7.907, 0.203, -14.024], [-0.055, 0.297, -13.708], [-6.011, 2.901, -12.09], [-10.003, 2.864, -12.026], [-2.039, 2.884, -12.062], [-4.015, 4.304, -12.067], [-8.022, 4.277, -12.031], [0.008, 4.198, -11.941], [-6.014, 1.43, -10.09], [-2.011, 1.41, -10.074], [-10.028, 1.405, -10.045], [-4.019, 5.659, -10.031], [-8.015, 5.664, -10.012], [-12.043, 5.653, -9.974], [-6.017, 2.819, -8.053], [-2.016, 2.824, -8.048], [-10.029, 2.832, -8.037], [-4.017, 4.24, -8.024], [-8.02, 4.237, -8.016], [-0.002, 4.228, -7.993], [-8.029, 0.0, -6.022], [-10.037, 1.422, -6.022], [-4.015, 0.0, -6.022], [-6.022, 1.422, -6.022], [0.0, 0.0, -6.022], [-2.007, 1.422, -6.022], [-10.037, 2.833, -4.015], [-6.022, 2.833, -4.015], [-2.007, 2.833, -4.015], [-8.029, 4.245, -4.015], [-4.015, 4.245, -4.015], [0.0, 4.245, -4.015], [-8.029, 0.0, -2.007], [-10.037, 1.422, -2.007], [-4.015, 0.0, -2.007], [-6.022, 1.422, -2.007], [0.0, 0.0, -2.007], [-2.007, 1.422, -2.007], [-10.037, 2.833, 0.0], [-6.022, 2.833, 0.0], [-2.007, 2.833, 0.0], [-8.029, 4.245, 0.0], [-4.015, 4.245, 0.0], [0.0, 4.245, 0.0], [-8.029, 0.0, 2.007], [-10.037, 1.422, 2.007], [-4.015, 0.0, 2.007], [-6.022, 1.422, 2.007], [0.0, 0.0, 2.007], [-2.007, 1.422, 2.007], [-10.037, 2.833, 4.015], [-6.022, 2.833, 4.015], [-2.007, 2.833, 4.015], [-8.029, 4.245, 4.015], [-4.015, 4.245, 4.015], [0.0, 4.245, 4.015], [-8.029, 0.0, 6.022], [-10.037, 1.422, 6.022], [-4.015, 0.0, 6.022], [-6.022, 1.422, 6.022], [0.0, 0.0, 6.022], [-2.007, 1.422, 6.022], [-0.005, 4.247, 8.034], [-8.008, 4.256, 8.088], [-4.044, 4.256, 8.088], [-10.008, 2.859, 7.98], [-2.045, 2.859, 7.98], [-6.027, 2.795, 8.061], [-10.03, 1.446, 9.975], [-2.023, 1.447, 9.973], [-12.049, 5.617, 10.159], [-8.003, 5.662, 10.144], [-4.05, 5.662, 10.142], [-6.027, 1.473, 10.146], [-12.047, 3.01, 10.686], [-6.034, 3.101, 12.179], [-9.39, 2.209, 12.415], [-2.663, 2.222, 12.407], [-8.222, 4.667, 12.504], [-3.841, 4.662, 12.5], [-12.055, 5.143, 12.931], [-12.05, 2.255, 13.177], [-6.031, 0.108, 13.904], [-2.893, 5.643, 14.936], [-9.173, 5.638, 14.951], [-4.513, 2.739, 14.914], [-7.556, 2.741, 14.923], [-10.554, 2.764, 15.27], [-1.511, 2.762, 15.26], [-12.055, 5.18, 15.655], [-10.52, 4.38, 17.817], [-9.024, 1.625, 17.65], [-1.562, 4.394, 17.785], [-12.064, 1.484, 17.739], [-4.544, 4.535, 17.383], [-3.067, 1.648, 17.621], [-7.546, 4.522, 17.406], [-6.047, 1.667, 17.431], [-10.561, 2.64, 20.359], [-9.04, 5.516, 20.265], [-1.526, 2.656, 20.299], [-12.047, 5.473, 20.356], [-4.55, 2.729, 20.1], [-3.034, 5.54, 20.193], [-7.565, 2.714, 20.115], [-6.046, 5.538, 20.012], [-10.543, 4.399, 23.013], [-9.142, 1.499, 22.929], [-1.536, 4.502, 22.855], [-12.141, 1.648, 22.94], [-4.55, 4.476, 22.687], [-3.104, 1.68, 22.784], [-7.56, 4.394, 22.747], [-6.115, 1.602, 22.649]]}, "structure_relaxed_in_r2scan": {"lattice_angstrom": [[0.0, 5.667, 0.0], [-12.044, 0.0, 0.0], [-2.265, -1.472, 44.308]], "species": ["Mg", "Mg", "Mg", "Mg", "Mg", "Mg", "Mg", "Mg", "Ga", "Mg", "Mg", "Mg", "Mg", "Mg", "As", "As", "As", "Mg", "Mg", "Mg", "Al", "Al", "Al", "As", "As", "As", "As", "As", "As", "Ga", "Ga", "Ga", "Al", "Al", "Al", "As", "As", "As", "Ga", "As", "Ga", "As", "Ga", "As", "Al", "Al", "Al", "As", "As", "As", "Ga", "As", "Ga", "As", "Ga", "As", "Al", "Al", "Al", "As", "As", "As", "Ga", "As", "Ga", "As", "Ga", "As", "Al", "Al", "Al", "As", "As", "As", "Ga", "As", "Ga", "As", "Ga", "As", "As", "As", "As", "Al", "Al", "Al", "As", "As", "Ga", "Ga", "Ga", "As", "Mg", "Mg", "Mg", "Mg", "As", "As", "Mg", "As", "Mg", "Mg", "Mg", "Mg", "Mg", "Mg", "Mg", "As", "Mg", "Mg", "Mg", "Mg", "Mg", "Mg", "Mg", "Mg", "Mg", "Mg", "Mg", "Mg", "Mg", "Mg", "Mg", "Mg", "Mg", "Mg", "Mg", "Mg", "Mg", "Mg", "Mg", "Mg"], "cartesian_positions_angstrom": [[-5.413, 4.034, -18.859], [-3.753, 1.346, -18.966], [-9.739, 1.49, -18.596], [-11.421, 4.308, -18.609], [-0.712, 1.502, -18.812], [-2.4, 4.194, -18.852], [-8.372, 4.233, -18.349], [-6.683, 1.2, -18.119], [-4.23, 5.361, -16.851], [-1.541, 5.654, -16.314], [-10.171, 5.45, -16.099], [-4.064, 2.72, -15.943], [-8.131, 3.021, -15.592], [0.049, 2.901, -15.752], [-6.04, 1.907, -14.374], [-10.053, 1.747, -14.26], [-2.035, 1.859, -14.353], [-4.106, 5.822, -14.132], [-7.913, 0.19, -14.031], [-0.061, 0.299, -13.681], [-6.017, 2.89, -12.097], [-10.008, 2.865, -12.018], [-2.036, 2.88, -12.052], [-4.018, 4.292, -12.061], [-8.025, 4.267, -12.024], [0.003, 4.189, -11.924], [-6.017, 1.424, -10.09], [-2.015, 1.404, -10.068], [-10.03, 1.399, -10.042], [-4.022, 5.654, -10.036], [-8.017, 5.662, -10.017], [-12.045, 5.655, -9.975], [-6.017, 2.819, -8.056], [-2.016, 2.824, -8.05], [-10.029, 2.831, -8.04], [-4.018, 4.243, -8.023], [-8.02, 4.24, -8.016], [-0.002, 4.23, -7.992], [-8.029, 0.0, -6.022], [-10.037, 1.422, -6.022], [-4.015, 0.0, -6.022], [-6.022, 1.422, -6.022], [0.0, 0.0, -6.022], [-2.007, 1.422, -6.022], [-10.037, 2.833, -4.015], [-6.022, 2.833, -4.015], [-2.007, 2.833, -4.015], [-8.029, 4.245, -4.015], [-4.015, 4.245, -4.015], [0.0, 4.245, -4.015], [-8.029, 0.0, -2.007], [-10.037, 1.422, -2.007], [-4.015, 0.0, -2.007], [-6.022, 1.422, -2.007], [0.0, 0.0, -2.007], [-2.007, 1.422, -2.007], [-10.037, 2.833, 0.0], [-6.022, 2.833, 0.0], [-2.007, 2.833, 0.0], [-8.029, 4.245, 0.0], [-4.015, 4.245, 0.0], [0.0, 4.245, 0.0], [-8.029, 0.0, 2.007], [-10.037, 1.422, 2.007], [-4.015, 0.0, 2.007], [-6.022, 1.422, 2.007], [0.0, 0.0, 2.007], [-2.007, 1.422, 2.007], [-10.037, 2.833, 4.015], [-6.022, 2.833, 4.015], [-2.007, 2.833, 4.015], [-8.029, 4.245, 4.015], [-4.015, 4.245, 4.015], [0.0, 4.245, 4.015], [-8.029, 0.0, 6.022], [-10.037, 1.422, 6.022], [-4.015, 0.0, 6.022], [-6.022, 1.422, 6.022], [0.0, 0.0, 6.022], [-2.007, 1.422, 6.022], [-0.004, 4.251, 8.024], [-8.009, 4.264, 8.066], [-4.043, 4.263, 8.066], [-10.007, 2.858, 7.988], [-2.044, 2.859, 7.987], [-6.027, 2.802, 8.058], [-10.027, 1.446, 9.97], [-2.027, 1.446, 9.969], [-12.049, 5.637, 10.15], [-8.003, 5.647, 10.127], [-4.056, 5.649, 10.126], [-6.029, 1.466, 10.119], [-12.047, 3.022, 10.663], [-6.036, 3.076, 12.155], [-9.429, 2.236, 12.416], [-2.627, 2.254, 12.404], [-8.222, 4.626, 12.422], [-3.851, 4.631, 12.425], [-12.047, 5.13, 12.882], [-12.053, 2.26, 13.161], [-6.042, -0.004, 13.993], [-2.903, 5.64, 14.862], [-9.157, 5.638, 14.869], [-4.519, 2.684, 14.889], [-7.553, 2.679, 14.893], [-10.559, 2.743, 15.263], [-1.506, 2.758, 15.25], [-12.038, 5.253, 15.566], [-10.545, 4.384, 17.784], [-9.033, 1.627, 17.668], [-1.538, 4.42, 17.73], [-12.06, 1.487, 17.704], [-4.542, 4.538, 17.325], [-3.044, 1.653, 17.622], [-7.54, 4.522, 17.342], [-6.043, 1.654, 17.433], [-10.54, 2.667, 20.432], [-9.056, 5.506, 20.319], [-1.528, 2.666, 20.324], [-12.062, 5.487, 20.331], [-4.55, 2.72, 20.119], [-3.042, 5.526, 20.224], [-7.561, 2.711, 20.141], [-6.059, 5.539, 20.046], [-10.534, 4.404, 23.138], [-9.102, 1.515, 23.046], [-1.534, 4.507, 22.932], [-12.116, 1.646, 23.038], [-4.56, 4.484, 22.758], [-3.1, 1.69, 22.867], [-7.573, 4.398, 22.815], [-6.098, 1.62, 22.775]]}}, {"contact_face": "(0001)", "contact_strains_percent": [0.3, -5.9], "area_angstrom2": 91.0, "formula": "Al26As59Ga26Mg75", "electron_barrier_eV": 0.58, "hole_barrier_eV": 1.16, "interface_energy_J_per_m2": -0.21, "rough_electron_barriers_at_the_semiconductors_upper_and_lower_faces_from_the_field_in_its_middle_eV": [0.28, 0.87], "k_mesh": [4, 2, 1], "largest_force_eV_per_angstrom": 0.057, "relaxation_settled": true, "thickest_mixed_layer_angstrom": 4.8, "contact_atoms": 75, "contact_atoms_over_3.6_angstrom_from_the_semiconductors": 39, "structure_from_the_learned_potential": {"lattice_angstrom": [[8.029, 0.0, 0.0], [0.0, 11.333, 0.0], [-0.124, 3.591, 46.392]], "species": ["Mg", "Mg", "Mg", "Mg", "Mg", "Mg", "Mg", "Mg", "Ga", "Mg", "As", "As", "Mg", "Mg", "Mg", "Mg", "Mg", "Mg", "Ga", "Mg", "As", "As", "As", "Mg", "Mg", "Mg", "Mg", "Al", "Al", "As", "Al", "As", "Al", "As", "As", "As", "As", "As", "As", "Ga", "Ga", "Ga", "Ga", "Al", "Al", "Al", "Al", "As", "As", "As", "As", "Ga", "As", "Ga", "As", "Ga", "As", "Ga", "As", "Al", "Al", "Al", "Al", "As", "As", "As", "As", "Ga", "As", "Ga", "As", "Ga", "As", "Ga", "As", "Al", "Al", "Al", "Al", "As", "As", "As", "As", "Ga", "As", "Ga", "As", "Ga", "As", "Ga", "As", "Al", "Al", "Al", "Al", "As", "As", "As", "As", "Ga", "As", "Ga", "As", "Ga", "As", "Ga", "As", "As", "As", "As", "As", "Al", "Al", "Al", "Al", "Ga", "Ga", "Ga", "Ga", "As", "As", "As", "As", "Mg", "Al", "As", "Al", "As", "As", "Mg", "Mg", "Mg", "Mg", "As", "As", "As", "Mg", "Mg", "Mg", "Mg", "Mg", "Mg", "Mg", "Mg", "Mg", "Mg", "Mg", "Mg", "Mg", "Mg", "Mg", "Mg", "Mg", "Mg", "Mg", "Mg", "Mg", "Mg", "Mg", "Mg", "Mg", "Mg", "Mg", "Mg", "Mg", "Mg", "Mg", "Mg", "Mg", "Mg", "Mg", "Mg", "Mg", "Mg", "Mg", "Mg", "Mg", "Mg", "Mg", "Mg", "Mg", "Mg", "Mg", "Mg", "Mg", "Mg"], "cartesian_positions_angstrom": [[5.201, 11.564, -18.863], [5.463, 8.328, -18.513], [2.417, 9.862, -18.842], [3.416, 6.144, -18.514], [0.589, 4.289, -18.738], [0.578, 7.319, -18.862], [5.558, 3.317, -18.294], [8.005, 1.391, -18.612], [7.66, 9.987, -18.647], [2.569, 2.163, -17.036], [4.01, 4.529, -16.504], [3.649, 10.999, -16.819], [6.413, 5.939, -16.669], [3.595, 8.416, -16.131], [1.525, 5.588, -16.161], [6.221, 10.732, -16.159], [0.318, 8.646, -16.113], [7.765, 3.025, -15.633], [6.002, 8.133, -14.834], [4.142, 3.112, -14.42], [1.883, 1.852, -14.314], [1.944, 7.459, -14.289], [6.089, 1.505, -14.21], [3.812, 11.384, -14.173], [4.245, 6.18, -14.034], [7.656, 6.254, -13.778], [0.147, 0.019, -13.874], [6.006, 8.522, -12.183], [1.97, 2.974, -12.084], [4.087, 4.314, -12.097], [6.102, 2.801, -12.014], [4.003, 9.927, -12.074], [2.028, 8.516, -12.001], [7.992, 4.346, -12.068], [0.011, 9.844, -11.899], [2.011, 1.457, -10.108], [6.026, 7.117, -10.103], [2.012, 7.036, -10.052], [6.03, 1.394, -10.024], [4.003, 11.325, -10.054], [7.998, 5.651, -10.002], [0.021, 11.33, -9.973], [4.052, 5.69, -9.983], [2.005, 2.82, -8.05], [2.017, 8.482, -8.041], [6.017, 8.502, -8.049], [6.027, 2.822, -8.027], [4.008, 9.915, -8.036], [4.02, 4.224, -8.026], [8.027, 4.232, -8.012], [0.011, 9.894, -7.997], [8.029, 0.0, -6.022], [6.022, 7.089, -6.022], [8.029, 5.667, -6.022], [6.022, 1.422, -6.022], [4.015, 0.0, -6.022], [2.007, 7.089, -6.022], [4.015, 5.667, -6.022], [2.007, 1.422, -6.022], [6.022, 8.5, -4.015], [6.022, 2.833, -4.015], [2.007, 8.5, -4.015], [2.007, 2.833, -4.015], [8.029, 9.911, -4.015], [8.029, 4.245, -4.015], [4.015, 9.911, -4.015], [4.015, 4.245, -4.015], [8.029, 0.0, -2.007], [6.022, 7.089, -2.007], [8.029, 5.667, -2.007], [6.022, 1.422, -2.007], [4.015, 0.0, -2.007], [2.007, 7.089, -2.007], [4.015, 5.667, -2.007], [2.007, 1.422, -2.007], [6.022, 8.5, 0.0], [6.022, 2.833, 0.0], [2.007, 8.5, 0.0], [2.007, 2.833, 0.0], [8.029, 9.911, 0.0], [8.029, 4.245, 0.0], [4.015, 9.911, 0.0], [4.015, 4.245, 0.0], [8.029, 0.0, 2.007], [6.022, 7.089, 2.007], [8.029, 5.667, 2.007], [6.022, 1.422, 2.007], [4.015, 0.0, 2.007], [2.007, 7.089, 2.007], [4.015, 5.667, 2.007], [2.007, 1.422, 2.007], [6.022, 8.5, 4.015], [6.022, 2.833, 4.015], [2.007, 8.5, 4.015], [2.007, 2.833, 4.015], [8.029, 9.911, 4.015], [8.029, 4.245, 4.015], [4.015, 9.911, 4.015], [4.015, 4.245, 4.015], [8.029, 0.0, 6.022], [6.022, 7.089, 6.022], [8.029, 5.667, 6.022], [6.022, 1.422, 6.022], [4.015, 0.0, 6.022], [2.007, 7.089, 6.022], [4.015, 5.667, 6.022], [2.007, 1.422, 6.022], [-0.0, 4.182, 7.98], [-0.0, 9.911, 8.063], [4.01, 4.239, 8.047], [4.013, 9.929, 8.076], [6.01, 2.812, 8.012], [2.015, 2.812, 8.017], [6.006, 8.493, 8.044], [2.02, 8.509, 8.015], [-0.017, 5.647, 9.884], [3.99, 5.656, 10.034], [4.001, 11.34, 10.098], [8.042, 11.248, 10.146], [6.043, 1.422, 10.054], [1.982, 1.464, 10.089], [6.026, 7.115, 10.138], [1.96, 7.132, 10.076], [7.964, 8.623, 11.159], [6.053, 2.915, 12.007], [8.017, 4.504, 12.101], [1.973, 2.973, 12.068], [3.979, 10.045, 12.262], [4.029, 4.366, 12.194], [1.549, 11.007, 12.54], [6.422, 10.965, 12.443], [2.892, 7.737, 12.512], [5.932, 6.23, 12.835], [-0.093, 9.111, 13.776], [6.099, 1.61, 14.165], [1.902, 1.741, 14.243], [3.958, 11.443, 14.582], [0.737, 6.523, 14.318], [7.925, 3.437, 14.58], [5.264, 8.68, 14.544], [4.071, 3.252, 14.8], [3.676, 6.23, 14.938], [0.06, 11.504, 15.532], [6.561, 5.557, 16.294], [2.538, 9.628, 16.818], [6.106, 2.298, 17.108], [7.601, 8.565, 16.451], [5.386, 10.624, 17.351], [2.934, 1.441, 17.267], [1.738, 6.66, 17.224], [0.873, 3.811, 17.341], [3.935, 4.559, 17.554], [4.729, 7.623, 17.583], [1.642, 5.125, 19.968], [6.606, 3.998, 19.564], [3.775, 2.893, 19.999], [2.346, 8.179, 19.759], [7.394, 6.995, 19.134], [4.591, 6.144, 20.289], [3.097, 11.098, 19.755], [0.194, 10.352, 18.807], [5.433, 9.127, 20.215], [0.846, 1.985, 19.667], [6.02, 0.807, 20.008], [-0.655, 5.428, 22.138], [4.571, 4.362, 22.653], [1.646, 3.42, 22.519], [0.074, 8.417, 21.847], [5.352, 7.559, 23.039], [2.363, 6.476, 22.717], [0.761, 11.408, 21.919], [6.026, 10.491, 22.909], [3.053, 9.464, 22.503], [6.766, 2.277, 22.488], [3.754, 1.154, 22.429], [2.295, 4.788, 25.595], [7.418, 3.725, 25.03], [4.306, 2.574, 25.007], [3.064, 7.867, 25.442], [8.04, 6.793, 24.815], [5.22, 5.753, 25.352], [3.739, 10.927, 25.186], [0.734, 9.771, 24.651], [6.031, 9.094, 26.049], [1.45, 1.463, 24.709], [6.7, 0.758, 25.291]]}, "structure_relaxed_in_r2scan": {"lattice_angstrom": [[8.029, 0.0, 0.0], [0.0, 11.333, 0.0], [-0.187, 3.614, 46.467]], "species": ["Mg", "Mg", "Mg", "Mg", "Mg", "Mg", "Mg", "Mg", "Ga", "Mg", "As", "As", "Mg", "Mg", "Mg", "Mg", "Mg", "Mg", "Ga", "Mg", "As", "As", "As", "Mg", "Mg", "Mg", "Mg", "Al", "Al", "As", "Al", "As", "Al", "As", "As", "As", "As", "As", "As", "Ga", "Ga", "Ga", "Ga", "Al", "Al", "Al", "Al", "As", "As", "As", "As", "Ga", "As", "Ga", "As", "Ga", "As", "Ga", "As", "Al", "Al", "Al", "Al", "As", "As", "As", "As", "Ga", "As", "Ga", "As", "Ga", "As", "Ga", "As", "Al", "Al", "Al", "Al", "As", "As", "As", "As", "Ga", "As", "Ga", "As", "Ga", "As", "Ga", "As", "Al", "Al", "Al", "Al", "As", "As", "As", "As", "Ga", "As", "Ga", "As", "Ga", "As", "Ga", "As", "As", "As", "As", "As", "Al", "Al", "Al", "Al", "Ga", "Ga", "Ga", "Ga", "As", "As", "As", "As", "Mg", "Al", "As", "Al", "As", "As", "Mg", "Mg", "Mg", "Mg", "As", "As", "As", "Mg", "Mg", "Mg", "Mg", "Mg", "Mg", "Mg", "Mg", "Mg", "Mg", "Mg", "Mg", "Mg", "Mg", "Mg", "Mg", "Mg", "Mg", "Mg", "Mg", "Mg", "Mg", "Mg", "Mg", "Mg", "Mg", "Mg", "Mg", "Mg", "Mg", "Mg", "Mg", "Mg", "Mg", "Mg", "Mg", "Mg", "Mg", "Mg", "Mg", "Mg", "Mg", "Mg", "Mg", "Mg", "Mg", "Mg", "Mg", "Mg", "Mg"], "cartesian_positions_angstrom": [[5.208, 11.547, -18.818], [5.468, 8.34, -18.51], [2.422, 9.768, -18.766], [3.395, 6.176, -18.5], [0.603, 4.272, -18.729], [0.492, 7.31, -18.835], [5.508, 3.318, -18.268], [7.968, 1.392, -18.541], [7.666, 9.996, -18.612], [2.55, 2.163, -17.038], [3.98, 4.547, -16.47], [3.635, 10.999, -16.791], [6.417, 5.948, -16.677], [3.643, 8.437, -16.06], [1.502, 5.588, -16.159], [6.208, 10.685, -16.15], [0.362, 8.63, -16.098], [7.742, 3.033, -15.635], [6.035, 8.092, -14.855], [4.128, 3.105, -14.406], [1.867, 1.874, -14.296], [1.983, 7.43, -14.275], [6.085, 1.515, -14.192], [3.796, 11.406, -14.159], [4.286, 6.156, -14.064], [7.676, 6.198, -13.835], [0.156, 0.026, -13.891], [6.023, 8.528, -12.211], [1.964, 2.991, -12.078], [4.091, 4.317, -12.073], [6.102, 2.801, -12.014], [4.008, 9.924, -12.064], [2.033, 8.514, -12.013], [7.982, 4.355, -12.035], [0.023, 9.849, -11.901], [2.014, 1.466, -10.102], [6.026, 7.135, -10.101], [2.013, 7.039, -10.047], [6.029, 1.389, -10.022], [4.001, 11.326, -10.063], [7.994, 5.67, -9.994], [0.029, 11.334, -9.988], [4.058, 5.697, -9.987], [2.009, 2.83, -8.053], [2.02, 8.49, -8.048], [6.016, 8.514, -8.054], [6.029, 2.825, -8.034], [4.008, 9.928, -8.031], [4.025, 4.234, -8.022], [8.028, 4.242, -8.007], [0.013, 9.906, -7.999], [8.029, 0.0, -6.022], [6.022, 7.089, -6.022], [8.029, 5.667, -6.022], [6.022, 1.422, -6.022], [4.015, 0.0, -6.022], [2.007, 7.089, -6.022], [4.015, 5.667, -6.022], [2.007, 1.422, -6.022], [6.022, 8.5, -4.015], [6.022, 2.833, -4.015], [2.007, 8.5, -4.015], [2.007, 2.833, -4.015], [8.029, 9.911, -4.015], [8.029, 4.245, -4.015], [4.015, 9.911, -4.015], [4.015, 4.245, -4.015], [8.029, 0.0, -2.007], [6.022, 7.089, -2.007], [8.029, 5.667, -2.007], [6.022, 1.422, -2.007], [4.015, 0.0, -2.007], [2.007, 7.089, -2.007], [4.015, 5.667, -2.007], [2.007, 1.422, -2.007], [6.022, 8.5, 0.0], [6.022, 2.833, 0.0], [2.007, 8.5, 0.0], [2.007, 2.833, 0.0], [8.029, 9.911, 0.0], [8.029, 4.245, 0.0], [4.015, 9.911, 0.0], [4.015, 4.245, 0.0], [8.029, 0.0, 2.007], [6.022, 7.089, 2.007], [8.029, 5.667, 2.007], [6.022, 1.422, 2.007], [4.015, 0.0, 2.007], [2.007, 7.089, 2.007], [4.015, 5.667, 2.007], [2.007, 1.422, 2.007], [6.022, 8.5, 4.015], [6.022, 2.833, 4.015], [2.007, 8.5, 4.015], [2.007, 2.833, 4.015], [8.029, 9.911, 4.015], [8.029, 4.245, 4.015], [4.015, 9.911, 4.015], [4.015, 4.245, 4.015], [8.029, 0.0, 6.022], [6.022, 7.089, 6.022], [8.029, 5.667, 6.022], [6.022, 1.422, 6.022], [4.015, 0.0, 6.022], [2.007, 7.089, 6.022], [4.015, 5.667, 6.022], [2.007, 1.422, 6.022], [-0.009, 4.192, 7.966], [0.006, 9.939, 8.067], [4.011, 4.231, 8.008], [4.018, 9.953, 8.073], [6.008, 2.81, 8.017], [2.006, 2.822, 8.014], [6.011, 8.511, 8.036], [2.029, 8.523, 8.014], [-0.015, 5.657, 9.874], [4.026, 5.626, 10.004], [3.963, 11.357, 10.126], [8.052, 11.304, 10.19], [6.02, 1.436, 10.048], [1.982, 1.508, 10.072], [6.026, 7.129, 10.086], [1.987, 7.114, 10.029], [8.019, 8.625, 11.026], [6.046, 2.935, 12.003], [8.024, 4.512, 12.065], [2.009, 3.0, 12.05], [3.898, 10.041, 12.251], [4.056, 4.427, 12.177], [1.456, 10.856, 12.767], [6.37, 10.84, 12.479], [2.936, 7.645, 12.49], [6.051, 6.426, 12.846], [-0.239, 8.813, 13.624], [6.146, 1.558, 14.088], [1.902, 1.736, 14.173], [3.968, 11.474, 14.612], [0.795, 6.373, 14.29], [7.897, 3.401, 14.584], [5.133, 8.699, 14.641], [4.11, 3.191, 14.808], [3.73, 6.124, 14.878], [0.195, 11.803, 16.025], [6.554, 5.541, 16.3], [2.54, 9.681, 16.8], [6.056, 2.316, 17.145], [7.634, 8.647, 16.352], [5.426, 10.64, 17.309], [3.002, 1.455, 17.294], [1.761, 6.671, 17.219], [0.877, 3.773, 17.32], [3.93, 4.537, 17.558], [4.733, 7.64, 17.613], [1.639, 5.106, 19.996], [6.638, 3.999, 19.605], [3.802, 2.88, 20.055], [2.373, 8.141, 19.835], [7.405, 7.004, 19.133], [4.606, 6.125, 20.33], [3.143, 11.066, 19.774], [0.198, 10.221, 18.932], [5.474, 9.097, 20.261], [0.878, 1.938, 19.658], [6.064, 0.793, 20.048], [-0.628, 5.427, 22.194], [4.614, 4.353, 22.726], [1.69, 3.416, 22.575], [0.092, 8.396, 21.92], [5.348, 7.533, 23.124], [2.374, 6.456, 22.818], [0.796, 11.399, 21.981], [6.045, 10.469, 22.958], [3.07, 9.444, 22.579], [6.822, 2.284, 22.559], [3.783, 1.142, 22.516], [2.219, 4.834, 25.81], [7.346, 3.751, 25.177], [4.19, 2.631, 25.117], [3.037, 7.882, 25.543], [7.995, 6.826, 24.9], [5.152, 5.762, 25.47], [3.708, 10.957, 25.246], [0.726, 9.784, 24.763], [6.002, 9.121, 26.154], [1.38, 1.499, 24.816], [6.608, 0.789, 25.361]]}}, {"contact_face": "(10-11)", "contact_strains_percent": [0.9, -3.0], "area_angstrom2": 91.0, "formula": "Al28As62Ga28Mg60", "electron_barrier_eV": 0.76, "hole_barrier_eV": 0.98, "interface_energy_J_per_m2": -0.07, "rough_electron_barriers_at_the_semiconductors_upper_and_lower_faces_from_the_field_in_its_middle_eV": [0.6, 0.92], "k_mesh": [4, 4, 1], "largest_force_eV_per_angstrom": 0.078, "relaxation_settled": true, "thickest_mixed_layer_angstrom": 3.6, "contact_atoms": 60, "contact_atoms_over_3.6_angstrom_from_the_semiconductors": 28, "structure_from_the_learned_potential": {"lattice_angstrom": [[8.029, 5.667, 0.0], [-8.029, 5.667, 0.0], [-0.763, -1.217, 44.504]], "species": ["Mg", "Mg", "Mg", "Mg", "Mg", "Mg", "Mg", "Mg", "Mg", "Mg", "As", "Mg", "Mg", "Mg", "Mg", "Mg", "Mg", "Mg", "Mg", "As", "As", "As", "As", "Mg", "Ga", "Ga", "Mg", "Al", "Al", "Al", "Al", "As", "As", "As", "As", "As", "As", "As", "As", "Ga", "Ga", "Ga", "Ga", "Al", "Al", "Al", "Al", "As", "As", "As", "As", "Ga", "As", "Ga", "As", "Ga", "As", "Ga", "As", "Al", "Al", "Al", "Al", "As", "As", "As", "As", "Ga", "As", "Ga", "As", "Ga", "As", "Ga", "As", "Al", "Al", "Al", "Al", "As", "As", "As", "As", "Ga", "As", "Ga", "As", "Ga", "As", "Ga", "As", "Al", "Al", "Al", "Al", "As", "As", "As", "As", "Ga", "As", "Ga", "As", "Ga", "As", "Ga", "As", "As", "As", "As", "As", "Al", "Al", "Al", "Al", "Ga", "Ga", "Ga", "Ga", "As", "As", "As", "As", "As", "Al", "As", "As", "Al", "Al", "As", "Al", "Mg", "Ga", "Mg", "Mg", "As", "As", "Mg", "Ga", "Mg", "Mg", "Mg", "As", "Mg", "Mg", "As", "Mg", "As", "Mg", "Mg", "Mg", "Mg", "Mg", "Mg", "Mg", "Mg", "Mg", "Mg", "Mg", "Mg", "Mg", "Mg", "Mg", "Mg", "Mg", "Mg", "Mg", "Mg", "Mg", "Mg", "Mg", "Mg", "Mg", "Mg", "Mg", "Mg", "Mg", "Mg"], "cartesian_positions_angstrom": [[-2.436, 9.729, -18.844], [2.459, 4.06, -18.847], [-0.726, 4.167, -18.754], [0.766, 9.835, -18.751], [-3.994, 4.114, -18.747], [-3.985, 7.074, -18.581], [2.473, 7.252, -18.53], [5.582, 7.255, -18.519], [-0.705, 7.206, -18.461], [0.743, 1.542, -18.458], [4.023, 5.246, -16.873], [6.867, 5.611, -16.466], [1.198, 5.611, -16.459], [-2.267, 5.538, -16.383], [-5.725, 5.535, -16.386], [-4.006, 8.358, -15.876], [-0.107, 2.968, -15.684], [0.119, 8.634, -15.682], [4.025, 8.551, -15.639], [-1.916, 7.408, -14.283], [1.924, 1.74, -14.289], [-1.899, 1.656, -14.252], [1.909, 7.32, -14.251], [4.021, 5.765, -14.166], [-0.116, 5.538, -14.125], [0.126, 11.204, -14.126], [-4.009, 5.854, -13.843], [-1.99, 8.544, -12.06], [2.0, 2.876, -12.063], [-1.964, 2.813, -12.055], [1.974, 8.48, -12.054], [4.02, 4.244, -12.103], [0.022, 9.968, -12.002], [-0.012, 4.3, -12.003], [-4.009, 4.149, -11.999], [-6.007, 7.091, -10.07], [-2.013, 7.09, -10.069], [2.011, 7.071, -10.05], [6.028, 7.07, -10.051], [4.019, 5.636, -10.06], [-4.011, 5.633, -10.023], [0.014, 11.358, -9.982], [-0.005, 5.69, -9.983], [2.018, 2.828, -8.04], [-2.015, 8.494, -8.04], [-2.012, 2.823, -8.038], [2.015, 8.49, -8.037], [4.016, 4.244, -8.032], [-0.001, 4.226, -8.02], [0.004, 9.893, -8.02], [-4.013, 4.238, -8.012], [-4.015, 5.667, -6.022], [2.007, 7.089, -6.022], [8.029, 5.667, -6.022], [-2.007, 7.089, -6.022], [0.0, 5.667, -6.022], [-2.007, 1.422, -6.022], [4.015, 5.667, -6.022], [2.007, 1.422, -6.022], [2.007, 8.5, -4.015], [-2.007, 8.5, -4.015], [-2.007, 2.833, -4.015], [2.007, 2.833, -4.015], [-4.015, 4.245, -4.015], [0.0, 9.911, -4.015], [0.0, 4.245, -4.015], [4.015, 4.245, -4.015], [-4.015, 5.667, -2.007], [2.007, 7.089, -2.007], [8.029, 5.667, -2.007], [-2.007, 7.089, -2.007], [0.0, 5.667, -2.007], [-2.007, 1.422, -2.007], [4.015, 5.667, -2.007], [2.007, 1.422, -2.007], [2.007, 8.5, 0.0], [-2.007, 8.5, 0.0], [-2.007, 2.833, 0.0], [2.007, 2.833, 0.0], [-4.015, 4.245, 0.0], [0.0, 9.911, 0.0], [0.0, 4.245, 0.0], [4.015, 4.245, 0.0], [-4.015, 5.667, 2.007], [2.007, 7.089, 2.007], [8.029, 5.667, 2.007], [-2.007, 7.089, 2.007], [0.0, 5.667, 2.007], [-2.007, 1.422, 2.007], [4.015, 5.667, 2.007], [2.007, 1.422, 2.007], [2.007, 8.5, 4.015], [-2.007, 8.5, 4.015], [-2.007, 2.833, 4.015], [2.007, 2.833, 4.015], [-4.015, 4.245, 4.015], [0.0, 9.911, 4.015], [0.0, 4.245, 4.015], [4.015, 4.245, 4.015], [-4.015, 5.667, 6.022], [2.007, 7.089, 6.022], [8.029, 5.667, 6.022], [-2.007, 7.089, 6.022], [0.0, 5.667, 6.022], [-2.007, 1.422, 6.022], [4.015, 5.667, 6.022], [2.007, 1.422, 6.022], [3.998, 4.206, 8.01], [-4.019, 4.23, 8.018], [-0.001, 9.913, 8.042], [0.007, 4.249, 8.051], [-1.988, 8.506, 7.999], [2.009, 8.497, 8.035], [-2.01, 2.835, 8.034], [1.975, 2.802, 8.047], [4.018, 5.627, 9.966], [-4.013, 5.666, 9.986], [0.041, 5.678, 10.051], [-0.051, 11.272, 10.086], [-1.991, 7.071, 9.973], [-6.062, 7.031, 10.057], [6.002, 7.101, 10.09], [2.041, 7.148, 10.133], [3.964, 4.141, 12.059], [-1.959, 2.988, 12.032], [-4.0, 4.416, 12.106], [0.06, 4.313, 12.115], [-2.119, 8.298, 12.073], [1.892, 8.754, 12.089], [-0.174, 9.982, 12.186], [1.95, 2.662, 12.137], [3.881, 6.636, 12.736], [-3.395, 6.349, 13.673], [-0.679, 6.31, 13.723], [0.357, 0.577, 13.917], [1.788, 7.302, 14.095], [5.904, 7.36, 14.171], [1.549, 4.568, 14.574], [-5.325, 7.729, 14.568], [4.543, 4.207, 14.788], [-2.557, 4.041, 15.343], [3.544, 7.114, 16.131], [-0.355, 5.254, 16.269], [-2.844, 6.92, 16.264], [0.532, 7.823, 16.32], [-1.563, 9.365, 16.488], [6.606, 6.472, 16.497], [-6.658, 6.569, 16.53], [-4.801, 4.685, 17.565], [1.601, 5.017, 18.104], [4.616, 4.827, 18.172], [0.243, 10.415, 18.304], [-1.761, 4.872, 18.417], [-4.907, 7.772, 18.539], [4.921, 7.888, 18.719], [0.074, 2.253, 18.692], [-1.573, 7.995, 18.901], [1.824, 7.965, 18.963], [0.062, 6.082, 20.734], [-3.221, 6.127, 20.713], [3.293, 6.089, 20.746], [6.488, 6.013, 20.619], [-6.36, 6.038, 20.725], [0.056, 9.149, 21.249], [-3.203, 9.15, 21.157], [3.352, 9.173, 21.206], [-1.528, 3.462, 21.161], [1.668, 3.446, 21.04], [1.675, 7.342, 23.182], [-1.544, 7.312, 23.194], [4.906, 7.319, 23.184], [0.039, 1.63, 23.161], [-4.78, 7.318, 23.173], [1.647, 10.355, 23.639], [-1.59, 10.361, 23.635], [-3.107, 4.68, 23.624], [0.1, 4.684, 23.605], [3.251, 4.699, 23.533]]}, "structure_relaxed_in_r2scan": {"lattice_angstrom": [[8.029, 5.667, 0.0], [-8.029, 5.667, 0.0], [-0.728, -1.183, 44.502]], "species": ["Mg", "Mg", "Mg", "Mg", "Mg", "Mg", "Mg", "Mg", "Mg", "Mg", "As", "Mg", "Mg", "Mg", "Mg", "Mg", "Mg", "Mg", "Mg", "As", "As", "As", "As", "Mg", "Ga", "Ga", "Mg", "Al", "Al", "Al", "Al", "As", "As", "As", "As", "As", "As", "As", "As", "Ga", "Ga", "Ga", "Ga", "Al", "Al", "Al", "Al", "As", "As", "As", "As", "Ga", "As", "Ga", "As", "Ga", "As", "Ga", "As", "Al", "Al", "Al", "Al", "As", "As", "As", "As", "Ga", "As", "Ga", "As", "Ga", "As", "Ga", "As", "Al", "Al", "Al", "Al", "As", "As", "As", "As", "Ga", "As", "Ga", "As", "Ga", "As", "Ga", "As", "Al", "Al", "Al", "Al", "As", "As", "As", "As", "Ga", "As", "Ga", "As", "Ga", "As", "Ga", "As", "As", "As", "As", "As", "Al", "Al", "Al", "Al", "Ga", "Ga", "Ga", "Ga", "As", "As", "As", "As", "As", "Al", "As", "As", "Al", "Al", "As", "Al", "Mg", "Ga", "Mg", "Mg", "As", "As", "Mg", "Ga", "Mg", "Mg", "Mg", "As", "Mg", "Mg", "As", "Mg", "As", "Mg", "Mg", "Mg", "Mg", "Mg", "Mg", "Mg", "Mg", "Mg", "Mg", "Mg", "Mg", "Mg", "Mg", "Mg", "Mg", "Mg", "Mg", "Mg", "Mg", "Mg", "Mg", "Mg", "Mg", "Mg", "Mg", "Mg", "Mg", "Mg", "Mg"], "cartesian_positions_angstrom": [[-2.451, 9.735, -18.821], [2.458, 4.064, -18.828], [-0.754, 4.17, -18.742], [0.758, 9.848, -18.745], [-4.007, 4.126, -18.785], [-3.99, 7.082, -18.599], [2.464, 7.286, -18.501], [5.558, 7.272, -18.503], [-0.734, 7.216, -18.447], [0.751, 1.541, -18.449], [4.012, 5.207, -16.819], [6.852, 5.598, -16.449], [1.187, 5.604, -16.449], [-2.3, 5.538, -16.396], [-5.693, 5.538, -16.404], [-3.992, 8.313, -15.884], [-0.142, 2.996, -15.676], [0.144, 8.658, -15.659], [4.016, 8.548, -15.724], [-1.905, 7.381, -14.275], [1.929, 1.735, -14.282], [-1.899, 1.644, -14.25], [1.918, 7.319, -14.238], [4.019, 5.77, -14.157], [-0.091, 5.549, -14.103], [0.134, 11.223, -14.112], [-4.011, 5.819, -13.86], [-1.994, 8.542, -12.072], [2.013, 2.873, -12.069], [-1.961, 2.82, -12.063], [1.978, 8.491, -12.057], [4.023, 4.248, -12.082], [0.02, 9.967, -11.987], [-0.001, 4.293, -11.981], [-4.005, 4.154, -11.972], [-6.004, 7.093, -10.063], [-2.011, 7.096, -10.064], [2.01, 7.077, -10.046], [6.029, 7.078, -10.047], [4.02, 5.646, -10.066], [-4.007, 5.638, -10.028], [0.014, 11.363, -9.988], [-0.004, 5.694, -9.986], [2.018, 2.833, -8.044], [-2.012, 8.5, -8.044], [-2.01, 2.83, -8.04], [2.016, 8.496, -8.04], [4.018, 4.255, -8.031], [0.0, 4.238, -8.015], [0.006, 9.906, -8.016], [-4.011, 4.249, -8.007], [-4.015, 5.667, -6.022], [2.007, 7.089, -6.022], [8.029, 5.667, -6.022], [-2.007, 7.089, -6.022], [0.0, 5.667, -6.022], [-2.007, 1.422, -6.022], [4.015, 5.667, -6.022], [2.007, 1.422, -6.022], [2.007, 8.5, -4.015], [-2.007, 8.5, -4.015], [-2.007, 2.833, -4.015], [2.007, 2.833, -4.015], [-4.015, 4.245, -4.015], [0.0, 9.911, -4.015], [0.0, 4.245, -4.015], [4.015, 4.245, -4.015], [-4.015, 5.667, -2.007], [2.007, 7.089, -2.007], [8.029, 5.667, -2.007], [-2.007, 7.089, -2.007], [0.0, 5.667, -2.007], [-2.007, 1.422, -2.007], [4.015, 5.667, -2.007], [2.007, 1.422, -2.007], [2.007, 8.5, 0.0], [-2.007, 8.5, 0.0], [-2.007, 2.833, 0.0], [2.007, 2.833, 0.0], [-4.015, 4.245, 0.0], [0.0, 9.911, 0.0], [0.0, 4.245, 0.0], [4.015, 4.245, 0.0], [-4.015, 5.667, 2.007], [2.007, 7.089, 2.007], [8.029, 5.667, 2.007], [-2.007, 7.089, 2.007], [0.0, 5.667, 2.007], [-2.007, 1.422, 2.007], [4.015, 5.667, 2.007], [2.007, 1.422, 2.007], [2.007, 8.5, 4.015], [-2.007, 8.5, 4.015], [-2.007, 2.833, 4.015], [2.007, 2.833, 4.015], [-4.015, 4.245, 4.015], [0.0, 9.911, 4.015], [0.0, 4.245, 4.015], [4.015, 4.245, 4.015], [-4.015, 5.667, 6.022], [2.007, 7.089, 6.022], [8.029, 5.667, 6.022], [-2.007, 7.089, 6.022], [0.0, 5.667, 6.022], [-2.007, 1.422, 6.022], [4.015, 5.667, 6.022], [2.007, 1.422, 6.022], [3.996, 4.222, 8.008], [-4.019, 4.241, 7.999], [-0.001, 9.916, 8.03], [0.001, 4.257, 8.04], [-1.997, 8.505, 8.015], [2.01, 8.5, 8.036], [-2.013, 2.838, 8.035], [1.976, 2.809, 8.053], [4.014, 5.636, 9.985], [-4.015, 5.668, 9.983], [0.031, 5.694, 10.044], [-0.052, 11.282, 10.074], [-2.003, 7.086, 9.988], [-6.062, 7.044, 10.055], [6.005, 7.104, 10.065], [2.035, 7.152, 10.105], [3.97, 4.15, 12.046], [-1.964, 2.982, 12.01], [-4.007, 4.387, 12.063], [0.049, 4.32, 12.085], [-2.106, 8.33, 12.105], [1.9, 8.74, 12.063], [-0.161, 9.979, 12.152], [1.948, 2.695, 12.141], [3.886, 6.58, 12.853], [-3.448, 6.249, 13.717], [-0.724, 6.278, 13.748], [0.356, 0.557, 13.903], [1.754, 7.305, 14.06], [5.947, 7.389, 14.144], [1.552, 4.562, 14.569], [-5.355, 7.709, 14.575], [4.447, 4.152, 14.919], [-2.551, 3.996, 15.428], [3.511, 7.045, 16.147], [-0.328, 5.24, 16.27], [-2.845, 6.871, 16.262], [0.551, 7.812, 16.316], [-1.568, 9.299, 16.48], [6.587, 6.438, 16.473], [-6.681, 6.54, 16.501], [-4.787, 4.727, 17.688], [1.633, 4.985, 18.099], [4.646, 4.826, 18.197], [0.232, 10.392, 18.306], [-1.723, 4.853, 18.427], [-4.906, 7.804, 18.517], [4.943, 7.867, 18.694], [0.088, 2.259, 18.65], [-1.597, 7.974, 18.902], [1.83, 7.925, 18.94], [0.067, 6.108, 20.749], [-3.212, 6.149, 20.693], [3.305, 6.091, 20.732], [6.507, 6.033, 20.643], [-6.357, 6.069, 20.717], [0.063, 9.155, 21.223], [-3.196, 9.135, 21.149], [3.362, 9.182, 21.129], [-1.513, 3.458, 21.144], [1.681, 3.46, 21.02], [1.69, 7.364, 23.161], [-1.536, 7.352, 23.197], [4.903, 7.352, 23.185], [0.063, 1.665, 23.185], [-4.762, 7.343, 23.178], [1.666, 10.381, 23.642], [-1.578, 10.384, 23.646], [-3.102, 4.687, 23.621], [0.111, 4.705, 23.621], [3.272, 4.721, 23.533]]}}, {"contact_face": "(0001)", "contact_strains_percent": [2.8, 0.9], "area_angstrom2": 91.0, "formula": "Al25As58Ga26Mg70", "electron_barrier_eV": 0.78, "hole_barrier_eV": 0.96, "interface_energy_J_per_m2": -0.04, "rough_electron_barriers_at_the_semiconductors_upper_and_lower_faces_from_the_field_in_its_middle_eV": [0.94, 0.63], "k_mesh": [6, 2, 1], "largest_force_eV_per_angstrom": 0.095, "relaxation_settled": true, "thickest_mixed_layer_angstrom": 2.8, "contact_atoms": 70, "contact_atoms_over_3.6_angstrom_from_the_semiconductors": 44, "structure_from_the_learned_potential": {"lattice_angstrom": [[0.0, 5.667, 0.0], [-16.059, 0.0, 0.0], [2.801, 2.791, 45.593]], "species": ["Mg", "Mg", "Mg", "Mg", "Mg", "Mg", "Mg", "Mg", "Mg", "Mg", "As", "Mg", "Mg", "Mg", "Mg", "Mg", "Mg", "Mg", "As", "As", "Mg", "As", "Ga", "As", "Ga", "Mg", "Mg", "Al", "Al", "As", "Al", "As", "As", "Al", "As", "As", "As", "As", "As", "Ga", "Ga", "Ga", "Ga", "Al", "Al", "Al", "Al", "As", "As", "As", "As", "Ga", "As", "Ga", "As", "Ga", "As", "Ga", "As", "Al", "Al", "Al", "Al", "As", "As", "As", "As", "Ga", "As", "Ga", "As", "Ga", "As", "Ga", "As", "Al", "Al", "Al", "Al", "As", "As", "As", "As", "Ga", "As", "Ga", "As", "Ga", "As", "Ga", "As", "Al", "Al", "Al", "Al", "As", "As", "As", "As", "Ga", "As", "Ga", "As", "Ga", "As", "Ga", "As", "As", "As", "As", "As", "Al", "Al", "Al", "Al", "Ga", "Ga", "Ga", "As", "Ga", "As", "As", "As", "Mg", "Al", "Mg", "Mg", "As", "As", "As", "As", "Mg", "Mg", "Mg", "Mg", "Mg", "Mg", "Mg", "As", "Mg", "Mg", "Mg", "Mg", "Mg", "Mg", "Mg", "Mg", "Mg", "Mg", "Mg", "Mg", "Mg", "Mg", "Mg", "Mg", "Mg", "Mg", "Mg", "Mg", "Mg", "Mg", "Mg", "Mg", "Mg", "Mg", "Mg", "Mg", "Mg", "Mg", "Mg", "Mg", "Mg", "Mg", "Mg", "Mg", "Mg", "Mg", "Mg", "Mg"], "cartesian_positions_angstrom": [[-11.429, 1.587, -18.836], [-4.809, 1.591, -18.766], [-8.109, 1.233, -18.761], [-6.542, 4.095, -18.74], [-3.387, 4.449, -18.718], [-9.661, 4.056, -18.729], [-0.09, 4.512, -18.583], [-1.642, 1.748, -18.596], [-14.547, 1.665, -18.45], [-12.913, 4.461, -18.504], [-8.059, 5.071, -16.591], [-10.756, 5.716, -16.481], [-5.364, 5.603, -16.388], [-1.952, 5.516, -16.266], [-11.98, 2.727, -15.941], [-7.839, 2.493, -15.941], [-3.68, 2.88, -15.899], [-0.057, 3.013, -15.752], [-14.119, 1.855, -14.411], [-5.656, 1.832, -14.338], [-13.178, 5.079, -14.454], [-9.915, 1.701, -14.302], [-16.037, 5.555, -14.282], [-1.914, 1.606, -14.144], [-3.821, 5.529, -14.127], [-10.225, 4.578, -13.931], [-7.625, 0.249, -13.982], [-14.087, 2.804, -12.107], [-5.963, 2.886, -12.109], [-8.093, 4.183, -12.087], [-1.955, 2.903, -12.021], [-16.021, 4.34, -12.058], [-12.057, 4.223, -12.058], [-10.107, 2.63, -11.969], [-3.975, 4.324, -11.995], [-6.026, 1.434, -10.106], [-14.046, 1.418, -10.078], [-1.982, 1.466, -10.036], [-10.037, 1.308, -9.973], [-7.998, 5.609, -10.047], [0.003, 5.684, -10.012], [-12.083, 5.608, -10.021], [-3.989, 5.73, -9.993], [-6.018, 2.818, -8.045], [-14.058, 2.815, -8.039], [-10.035, 2.83, -8.019], [-2.003, 2.854, -8.014], [-4.021, 4.25, -8.035], [-16.05, 4.245, -8.026], [-8.018, 4.224, -8.031], [-12.053, 4.215, -8.017], [-12.044, 0.0, -6.022], [-14.051, 1.422, -6.022], [-8.029, 0.0, -6.022], [-10.037, 1.422, -6.022], [-4.015, 0.0, -6.022], [-6.022, 1.422, -6.022], [0.0, 0.0, -6.022], [-2.007, 1.422, -6.022], [-14.051, 2.833, -4.015], [-10.037, 2.833, -4.015], [-6.022, 2.833, -4.015], [-2.007, 2.833, -4.015], [-12.044, 4.245, -4.015], [-8.029, 4.245, -4.015], [-4.015, 4.245, -4.015], [0.0, 4.245, -4.015], [-12.044, 0.0, -2.007], [-14.051, 1.422, -2.007], [-8.029, 0.0, -2.007], [-10.037, 1.422, -2.007], [-4.015, 0.0, -2.007], [-6.022, 1.422, -2.007], [0.0, 0.0, -2.007], [-2.007, 1.422, -2.007], [-14.051, 2.833, 0.0], [-10.037, 2.833, 0.0], [-6.022, 2.833, 0.0], [-2.007, 2.833, 0.0], [-12.044, 4.245, 0.0], [-8.029, 4.245, 0.0], [-4.015, 4.245, 0.0], [0.0, 4.245, 0.0], [-12.044, 0.0, 2.007], [-14.051, 1.422, 2.007], [-8.029, 0.0, 2.007], [-10.037, 1.422, 2.007], [-4.015, 0.0, 2.007], [-6.022, 1.422, 2.007], [0.0, 0.0, 2.007], [-2.007, 1.422, 2.007], [-14.051, 2.833, 4.015], [-10.037, 2.833, 4.015], [-6.022, 2.833, 4.015], [-2.007, 2.833, 4.015], [-12.044, 4.245, 4.015], [-8.029, 4.245, 4.015], [-4.015, 4.245, 4.015], [0.0, 4.245, 4.015], [-12.044, 0.0, 6.022], [-14.051, 1.422, 6.022], [-8.029, 0.0, 6.022], [-10.037, 1.422, 6.022], [-4.015, 0.0, 6.022], [-6.022, 1.422, 6.022], [0.0, 0.0, 6.022], [-2.007, 1.422, 6.022], [-12.046, 4.231, 8.026], [-0.014, 4.26, 8.051], [-8.02, 4.225, 8.048], [-4.022, 4.252, 8.079], [-14.069, 2.874, 7.983], [-10.028, 2.821, 8.008], [-2.022, 2.829, 8.04], [-6.013, 2.817, 8.033], [-12.063, 5.71, 9.976], [-0.016, 5.727, 10.033], [-8.002, 5.681, 10.035], [-14.055, 1.48, 9.993], [-4.018, 5.712, 10.094], [-10.031, 1.372, 9.969], [-2.016, 1.456, 10.069], [-6.026, 1.454, 10.063], [-10.057, 3.024, 11.842], [-14.016, 2.854, 12.02], [-5.942, 3.061, 12.058], [-2.13, 2.97, 12.12], [-15.945, 4.517, 12.231], [-12.153, 4.55, 12.217], [-4.037, 4.767, 12.404], [-8.08, 4.649, 12.385], [-14.009, 5.797, 13.75], [-1.909, 5.425, 13.847], [-10.135, 5.69, 13.821], [-6.097, 5.824, 13.805], [-8.193, 2.592, 14.22], [-12.018, 2.625, 14.22], [-15.463, 2.835, 14.409], [-1.989, 2.257, 14.714], [-10.135, 1.645, 16.55], [-3.732, 1.235, 16.488], [-8.538, 4.455, 16.614], [-6.855, 1.442, 16.605], [-11.688, 4.522, 16.617], [-13.42, 1.617, 16.705], [-5.357, 4.216, 16.542], [-0.505, 1.243, 16.727], [-2.052, 4.101, 16.713], [-14.794, 4.446, 16.778], [-0.446, 3.308, 19.224], [-14.91, 0.547, 19.302], [-3.731, 3.235, 19.133], [-2.116, 0.448, 19.2], [-6.94, 3.334, 19.17], [-5.328, 0.438, 19.167], [-10.13, 3.408, 19.206], [-8.545, 0.548, 19.175], [-13.285, 3.414, 19.29], [-11.725, 0.582, 19.214], [-0.493, 1.479, 21.786], [-14.94, 4.345, 21.818], [-3.715, 1.431, 21.739], [-2.108, 4.267, 21.74], [-6.912, 1.456, 21.742], [-5.303, 4.254, 21.74], [-10.126, 1.528, 21.776], [-8.507, 4.32, 21.752], [-13.319, 1.541, 21.838], [-11.718, 4.391, 21.824], [-0.444, 3.382, 24.325], [-14.926, 0.574, 24.383], [-3.673, 3.258, 24.322], [-2.076, 0.485, 24.276], [-6.943, 3.268, 24.323], [-5.316, 0.416, 24.294], [-10.185, 3.354, 24.36], [-8.568, 0.52, 24.296], [-13.329, 3.424, 24.417], [-11.737, 0.552, 24.449]]}, "structure_relaxed_in_r2scan": {"lattice_angstrom": [[0.0, 5.667, 0.0], [-16.059, 0.0, 0.0], [2.847, 2.836, 45.703]], "species": ["Mg", "Mg", "Mg", "Mg", "Mg", "Mg", "Mg", "Mg", "Mg", "Mg", "As", "Mg", "Mg", "Mg", "Mg", "Mg", "Mg", "Mg", "As", "As", "Mg", "As", "Ga", "As", "Ga", "Mg", "Mg", "Al", "Al", "As", "Al", "As", "As", "Al", "As", "As", "As", "As", "As", "Ga", "Ga", "Ga", "Ga", "Al", "Al", "Al", "Al", "As", "As", "As", "As", "Ga", "As", "Ga", "As", "Ga", "As", "Ga", "As", "Al", "Al", "Al", "Al", "As", "As", "As", "As", "Ga", "As", "Ga", "As", "Ga", "As", "Ga", "As", "Al", "Al", "Al", "Al", "As", "As", "As", "As", "Ga", "As", "Ga", "As", "Ga", "As", "Ga", "As", "Al", "Al", "Al", "Al", "As", "As", "As", "As", "Ga", "As", "Ga", "As", "Ga", "As", "Ga", "As", "As", "As", "As", "As", "Al", "Al", "Al", "Al", "Ga", "Ga", "Ga", "As", "Ga", "As", "As", "As", "Mg", "Al", "Mg", "Mg", "As", "As", "As", "As", "Mg", "Mg", "Mg", "Mg", "Mg", "Mg", "Mg", "As", "Mg", "Mg", "Mg", "Mg", "Mg", "Mg", "Mg", "Mg", "Mg", "Mg", "Mg", "Mg", "Mg", "Mg", "Mg", "Mg", "Mg", "Mg", "Mg", "Mg", "Mg", "Mg", "Mg", "Mg", "Mg", "Mg", "Mg", "Mg", "Mg", "Mg", "Mg", "Mg", "Mg", "Mg", "Mg", "Mg", "Mg", "Mg", "Mg", "Mg"], "cartesian_positions_angstrom": [[-11.46, 1.56, -18.847], [-4.869, 1.52, -18.756], [-8.163, 1.179, -18.736], [-6.6, 4.009, -18.658], [-3.42, 4.397, -18.7], [-9.68, 3.979, -18.693], [-0.076, 4.476, -18.586], [-1.654, 1.717, -18.602], [-14.568, 1.644, -18.458], [-12.919, 4.441, -18.554], [-8.117, 4.976, -16.362], [-10.71, 5.769, -16.543], [-5.463, 5.624, -16.354], [-1.965, 5.536, -16.272], [-12.102, 2.744, -15.945], [-7.923, 2.37, -15.979], [-3.65, 2.895, -15.885], [-0.091, 3.024, -15.772], [-14.21, 1.809, -14.37], [-5.681, 1.881, -14.342], [-12.769, 5.377, -14.342], [-9.971, 1.638, -14.204], [-16.021, 5.565, -14.295], [-1.95, 1.568, -14.124], [-3.876, 5.564, -14.129], [-10.006, 4.374, -14.142], [-7.636, 0.331, -13.84], [-14.066, 2.831, -12.121], [-5.955, 2.895, -12.097], [-8.082, 4.177, -12.046], [-1.95, 2.899, -12.034], [-16.016, 4.342, -12.065], [-12.018, 4.238, -12.063], [-10.1, 2.668, -11.942], [-3.97, 4.327, -11.996], [-6.022, 1.435, -10.095], [-14.043, 1.434, -10.08], [-1.98, 1.469, -10.032], [-10.042, 1.331, -9.958], [-8.009, 5.626, -10.04], [0.009, 5.692, -10.032], [-12.079, 5.624, -10.036], [-3.984, 5.729, -10.003], [-6.013, 2.825, -8.046], [-14.056, 2.822, -8.043], [-10.037, 2.84, -8.015], [-1.996, 2.858, -8.017], [-4.014, 4.259, -8.033], [-16.048, 4.26, -8.033], [-8.016, 4.236, -8.025], [-12.054, 4.234, -8.022], [-12.044, 0.0, -6.022], [-14.051, 1.422, -6.022], [-8.029, 0.0, -6.022], [-10.037, 1.422, -6.022], [-4.015, 0.0, -6.022], [-6.022, 1.422, -6.022], [0.0, 0.0, -6.022], [-2.007, 1.422, -6.022], [-14.051, 2.833, -4.015], [-10.037, 2.833, -4.015], [-6.022, 2.833, -4.015], [-2.007, 2.833, -4.015], [-12.044, 4.245, -4.015], [-8.029, 4.245, -4.015], [-4.015, 4.245, -4.015], [0.0, 4.245, -4.015], [-12.044, 0.0, -2.007], [-14.051, 1.422, -2.007], [-8.029, 0.0, -2.007], [-10.037, 1.422, -2.007], [-4.015, 0.0, -2.007], [-6.022, 1.422, -2.007], [0.0, 0.0, -2.007], [-2.007, 1.422, -2.007], [-14.051, 2.833, 0.0], [-10.037, 2.833, 0.0], [-6.022, 2.833, 0.0], [-2.007, 2.833, 0.0], [-12.044, 4.245, 0.0], [-8.029, 4.245, 0.0], [-4.015, 4.245, 0.0], [0.0, 4.245, 0.0], [-12.044, 0.0, 2.007], [-14.051, 1.422, 2.007], [-8.029, 0.0, 2.007], [-10.037, 1.422, 2.007], [-4.015, 0.0, 2.007], [-6.022, 1.422, 2.007], [0.0, 0.0, 2.007], [-2.007, 1.422, 2.007], [-14.051, 2.833, 4.015], [-10.037, 2.833, 4.015], [-6.022, 2.833, 4.015], [-2.007, 2.833, 4.015], [-12.044, 4.245, 4.015], [-8.029, 4.245, 4.015], [-4.015, 4.245, 4.015], [0.0, 4.245, 4.015], [-12.044, 0.0, 6.022], [-14.051, 1.422, 6.022], [-8.029, 0.0, 6.022], [-10.037, 1.422, 6.022], [-4.015, 0.0, 6.022], [-6.022, 1.422, 6.022], [0.0, 0.0, 6.022], [-2.007, 1.422, 6.022], [-12.048, 4.237, 8.018], [-0.018, 4.272, 8.046], [-8.021, 4.235, 8.037], [-4.022, 4.267, 8.072], [-14.072, 2.881, 7.986], [-10.029, 2.83, 8.01], [-2.026, 2.841, 8.037], [-6.014, 2.831, 8.031], [-12.073, 5.715, 9.97], [-0.022, 5.752, 10.024], [-7.998, 5.689, 10.028], [-14.062, 1.492, 9.991], [-4.033, 5.726, 10.098], [-10.038, 1.364, 9.945], [-2.028, 1.465, 10.044], [-6.032, 1.468, 10.046], [-10.068, 3.01, 11.826], [-14.06, 2.899, 12.003], [-5.936, 3.022, 12.103], [-2.153, 2.988, 12.086], [-15.979, 4.538, 12.205], [-12.174, 4.536, 12.192], [-4.05, 4.765, 12.38], [-8.087, 4.602, 12.316], [-14.04, 5.844, 13.691], [-1.961, 5.39, 13.886], [-10.114, 5.672, 13.759], [-6.127, 5.874, 13.703], [-8.192, 2.584, 14.158], [-11.964, 2.642, 14.186], [-15.524, 2.889, 14.389], [-2.007, 2.258, 14.636], [-10.106, 1.633, 16.487], [-3.702, 1.206, 16.441], [-8.522, 4.44, 16.574], [-6.827, 1.436, 16.531], [-11.66, 4.5, 16.577], [-13.389, 1.612, 16.64], [-5.29, 4.209, 16.506], [-0.516, 1.182, 16.626], [-2.057, 4.069, 16.678], [-14.803, 4.42, 16.758], [-0.433, 3.287, 19.221], [-14.897, 0.531, 19.304], [-3.744, 3.225, 19.123], [-2.102, 0.43, 19.173], [-6.937, 3.32, 19.186], [-5.324, 0.422, 19.158], [-10.102, 3.391, 19.196], [-8.522, 0.546, 19.182], [-13.254, 3.403, 19.291], [-11.686, 0.582, 19.195], [-0.5, 1.448, 21.822], [-14.92, 4.308, 21.857], [-3.716, 1.399, 21.77], [-2.101, 4.238, 21.765], [-6.9, 1.435, 21.769], [-5.317, 4.224, 21.794], [-10.089, 1.51, 21.786], [-8.488, 4.304, 21.795], [-13.301, 1.512, 21.881], [-11.683, 4.365, 21.843], [-0.444, 3.378, 24.397], [-14.907, 0.592, 24.456], [-3.675, 3.241, 24.406], [-2.094, 0.47, 24.365], [-6.942, 3.258, 24.409], [-5.316, 0.416, 24.398], [-10.174, 3.346, 24.42], [-8.538, 0.516, 24.353], [-13.301, 3.429, 24.482], [-11.711, 0.552, 24.482]]}}], "notes_on_the_results": {"notes": ["in cells 1, 2, 3 and 4 the two interfaces together are rich in the semiconductor's anions, as the search could choose among a face's endings and add atoms; a real contact with fewer to draw on could have another barrier", "in all of its cells the two crystals have mixed, so the interface isn't abrupt: the barrier there is that of the mixed layer found, and not of the contact's own crystal and face, and the interface energy includes the heat of that reaction, as far as this thin cell and short search let it go", "the search could add or remove atoms at the chemical potentials given, as if from a reservoir, and the interface energy includes what that gained; had the two crystals been their only source, with pure elements left over or the alloy's proportions shifted, the same cells would give 0.12 J/m², or less if those elements reacted in turn"]}, "run_times": ["structure search with the learned potential PET-MAD, 4 runs (132 to 186 atoms): 450 to 1,073 s each on 16 vCPUs (AMD EPYC).", "r²SCAN relaxation in our DFT code, 4 runs (132 to 186 atoms): 181 to 435 s each on 16 vCPUs (AMD EPYC).", "r²SCAN single point in our DFT code (132 atoms): 832 s on 16 vCPUs (Intel Xeon).", "r²SCAN single point in our DFT code (186 atoms): 253 s on 16 vCPUs (Intel Xeon).", "r²SCAN single point in our DFT code, 2 runs (178 to 179 atoms): 181 to 212 s each on 60 vCPUs (AMD EPYC)."]}